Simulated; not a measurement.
{"formula": "GaAlAs2", "space_group": "P-4m2", "property": "a dopant's or impurity's charge states, levels and formation energy", "of": {"defect": "Gd on Al's site"}, "series": ["Guests on Al's site in GaAlAs2 (P-4m2)", "Gd on Al's site in different crystals"], "results": {"r²SCAN": {"method": {"name": "r²SCAN supercell at one k-point, searched from several starting structures in PBEsol, corrected for its size, and set against HSE06's band edges, with the energies of the states that are stable or nearly so from a larger supercell of 96 atoms at four k-points, with the 4f electrons of Gd held in the core, as many as Gd³⁺ has", "program": "VASP 6.6.1 for the supercells and the alignment of the band edges, and our DFT code for the host's permittivities, gap in HSE06 and competing phases, with our own scripts for the search, the relaxations and the size correction", "known_error": "As it's run here, against 16 measured levels of s and p elements on a site (12 in Si or Ge), this method was 0.09 eV off on average, or 7% of the gap (34% at worst), where guessing mid-gap is 31% off. That passed our mark. It gave no value for 2 more. The tests of the method as it's run here weren't blind: the calculation, and our rules for which values count, were refined after results on those cases had been seen, though nothing was fitted to them. Any level at which the 4f shell of Gd gains or loses an electron is missing, and so is any charge that needs one. Formation energies were checked only for 8 interstitial 3d metals in Si, and were 0.43 eV (16%) from measured ones on average, and mostly too low.", "formation_energies": "They are VASP's, all raised by 0.03 eV, which is our DFT code's difference from it on single points at a charge of 0, each with its own elements. That is because VASP's PAW files here are lighter."}, "values": {"host_band_gap_in_HSE06_eV": 1.85, "stable_charges": [0], "transition_levels": [], "formation_energy_with_fermi_level_at_valence_band_top_eV": {"+2": 3.06, "0": 2.35, "-1": 4.76, "-2": 6.98}, "formation_energy_with_fermi_level_in_mid_gap_eV": 2.35, "growth_for_these_energies": {"favours_the_defect": "most", "chemical_potentials_from_elements_at_0_K_eV": {"Gd": -2.7, "Al": -0.34}, "in_equilibrium_with": ["solid AlAs from the Materials Project", "solid GdAs from the Materials Project"]}}, "bader_charges": {"method": "Bader's partition of r²SCAN's density in our DFT code, on VASP's structures and spins, in units of e. They are usually much smaller than formal charges.", "by_the_cell's_charge": {"0": {"guest": 1.66, "atom_that_it_replaces": 2.11, "nearest_neighbours": [{"element": "As", "count": 4, "mean_charge": -1.36, "in_the_perfect_crystal": -1.45}]}}}, "second_code": {"method": "Our DFT code repeated the stable states in r²SCAN as single points on VASP's structures and spins, with its own PAW files and its own energies of the elements. It then searched each for a lower electronic state, with the spin free and the atoms held. The structures, the band edges, any change in a larger supercell and any hydrogen-like estimate are taken from the first calculation, so those aren't checked.", "formation_energy_from_the_elements_in_mid_gap": {"VASP_eV": -0.05, "dft_eV": -0.01}, "search_by_charge": {"0": "It found no state more than 0.05 eV lower."}}}, "HSE06": {"method": {"name": "HSE06 supercell at one k-point, with the atoms relaxed from where r²SCAN left them after a search in PBEsol, and corrected for its size, with r²SCAN's changes of energy in a larger supercell of 96 atoms at four k-points, with the 4f electrons of Gd held in the core, as many as Gd³⁺ has", "program": "Our DFT code, after the semilocal runs in VASP 6.6.1, with our own scripts for the search, the relaxations and the size correction", "known_error": "As it's run here, against 18 measured levels of s and p elements on a site (13 in Si or Ge), this method was 0.08 eV off on average, or 9% of the gap (36% at worst), and mostly too high, where guessing mid-gap is 32% off. That passed our mark. The tests of the method as it's run here weren't blind: the calculation, and our rules for which values count, were refined after results on those cases had been seen, though nothing was fitted to them. Any level at which the 4f shell of Gd gains or loses an electron is missing, and so is any charge that needs one."}, "values": {"host_band_gap_eV": 1.85, "stable_charges": [0], "transition_levels": []}}, "DD-RSH-CAM": {"method": {"name": "DD-RSH-CAM supercell at one k-point, with the atoms relaxed from where r²SCAN left them after a search in PBEsol, and corrected for its size, with r²SCAN's changes of energy in a larger supercell of 96 atoms at four k-points, with the 4f electrons of Gd held in the core, as many as Gd³⁺ has", "program": "Our DFT code, after the semilocal runs in VASP 6.6.1, with our own scripts for the search, the relaxations and the size correction", "known_error": "As it's run here, against 16 measured levels of s and p elements on a site (13 in Si or Ge), this method was 0.10 eV off on average, or 10% of the gap (42% at worst), and mostly too high, where guessing mid-gap is 31% off. That passed our mark. It gave no value for 2 more. The tests of the method as it's run here weren't blind: the calculation, and our rules for which values count, were refined after results on those cases had been seen, though nothing was fitted to them. Any level at which the 4f shell of Gd gains or loses an electron is missing, and so is any charge that needs one."}, "values": {"host_band_gap_eV": 2.01, "stable_charges": [0], "transition_levels": []}}}, "agreement": "The functionals r²SCAN, HSE06 and DD-RSH-CAM agree that this defect stays neutral, with no donor or acceptor level. These results aren't independent: the hybrids start from r²SCAN's structures and spins, or from each other's, and try no other charge, and r²SCAN takes HSE06's band edges.", "formation_energy_from_the_elements_in_mid_gap": {"about": "The guest comes from its element at 0 K, and any atom that it replaces returns to its own, so no compound limits their chemical potentials. The Fermi level is in the middle of HSE06's gap, and each method has its own lowest charge there. The elements have r²SCAN's structures and magnetic orders in each method, but for weak moments and moves worth under 0.05 eV, and any change that r²SCAN found in a larger supercell is added in each. Unless it's noted otherwise, the r²SCAN and rev-vdW-DF2 values are VASP's, shifted by our DFT code's difference from it on single points in r²SCAN. The HSE06 value comes from the same code and supercells as its levels, with no dispersion forces. The rev-vdW-DF2 value comes from single points in VASP on r²SCAN's structures and spins, at each charge within 0.5 eV of the lowest in r²SCAN. HSE06's and rev-vdW-DF2's formation energies haven't been checked against measurements. The 4f electrons of Gd are held in the core, in the metal too, which may move all these values alike by some tenths of an eV.", "r²SCAN": {"program": "VASP, shifted towards our DFT code", "charge": 0, "energy_eV": -0.01}, "HSE06": {"program": "our DFT code", "charge": 0, "energy_eV": 0.07, "by_charge_with_fermi_level_at_valence_band_top_eV": {"0": 0.07}}, "rev-vdW-DF2": {"program": "VASP, shifted towards our DFT code", "charge": 0, "energy_eV": 0.39}, "agreement": {"on_the_sign": "too near zero to tell", "spread_eV": 0.4, "spread_as_percent_of_the_mean_size": 255}}, "explaining_quantities": {"about": "These are for the first supercell, and the charges that came out stable, except those whose energy is only an estimate. Each functional relaxes from the last one's structure, and stops once it's predicted to gain under 8 meV more (16 in r²SCAN, after its first step), so distances may be a few hundredths of an Å off its own minimum, or still the last one's. One k-point can split bonds that should be equal, by as much as 6% for a soft centre in a narrow gap, and so a splitting of that size doesn't show a real distortion. A guest's move off its site may be false too. Orbitals are Kohn–Sham ones at the supercell's one k-point, which misses the band edges, and count from that functional's own valence-band top with no correction for the cell's charge, so they aren't transition levels. The nearest atoms needn't all be bonded.", "host_band_edges_on_r²SCAN's_structure_with_the_mean_potentials_aligned": {"r²SCAN": {"valence_band_top_eV": 0.0, "conduction_band_bottom_eV": 1.45}, "HSE06": {"valence_band_top_eV": -0.2, "conduction_band_bottom_eV": 1.65}}, "host_static_permittivity_in_r²SCAN_principal_values": [11.8, 11.8, 11.8], "r²SCAN": {"moments_and_shares": "within VASP's atomic spheres", "nearest_atoms_of_the_replaced_atom_Å": {"As": [2.45, 2.45, 2.46, 2.45]}, "by_charge": {"0": {"no_atom_moved_in_this_functional": true, "nearest_atoms_Å": {"As": [2.72, 2.72, 2.73, 2.73]}, "guest_off_its_site_Å": 0.06, "largest_move_of_a_host_atom_Å": 0.32, "the_cell's_moment_μB": 0, "highest_filled_orbital": {"eV": -0.18, "percent_on_the_guest": 8}, "lowest_empty_orbital": {"eV": 1.95, "percent_on_the_guest": 28}}}}, "HSE06": {"moments_and_shares": "Hirshfeld's and Voronoi's, in our DFT code", "nearest_atoms_of_the_replaced_atom_Å": {"As": [2.45, 2.45, 2.46, 2.45]}, "by_charge": {"0": {"nearest_atoms_Å": {"As": [2.74, 2.74, 2.75, 2.76]}, "guest_off_its_site_Å": 0.04, "largest_move_of_a_host_atom_Å": 0.33, "the_cell's_moment_μB": 0, "highest_filled_orbital": {"eV": -0.21, "percent_on_the_guest": 4}, "lowest_empty_orbital": {"eV": 2.33, "percent_on_the_guest": 12}}}}, "DD-RSH-CAM": {"moments_and_shares": "Hirshfeld's and Voronoi's, in our DFT code", "nearest_atoms_of_the_replaced_atom_Å": {"As": [2.45, 2.45, 2.45, 2.45]}, "by_charge": {"0": {"nearest_atoms_Å": {"As": [2.73, 2.73, 2.74, 2.75]}, "guest_off_its_site_Å": 0.04, "largest_move_of_a_host_atom_Å": 0.33, "the_cell's_moment_μB": 0, "highest_filled_orbital": {"eV": -0.21, "percent_on_the_guest": 4}, "lowest_empty_orbital": {"eV": 2.4, "percent_on_the_guest": 12}}}}}, "structure": {"host": {"relaxed_in": "r²SCAN", "relaxed_by": "our DFT code", "cell": {"a": 4.014, "c": 5.669}, "sites": [["Ga", "1a", 0, 0, 0], ["Al", "1c", 0.5, 0.5, 0.5], ["As", "2g", 0, 0.5, 0.2507]], "starting_structure": "an ordered model of a disordered alloy, made by putting other elements into a structure from the Materials Project or the Crystallography Open Database and relaxing it with the learned potential PET-OMat"}, "defect_in_r²SCAN": {"supercell_vectors_Å": [[-4.014, -8.028, -5.669], [4.014, -8.028, 5.669], [-8.028, 4.014, 5.669]], "the_16_nearest_atoms_from_the_guest_by_charge_Å": {"0": [["As", 0.01, 2.22, 1.57], ["As", -0.01, -2.23, 1.55], ["As", -2.2, -0.05, -1.61], ["As", 2.2, -0.03, -1.62], ["Al", -0.01, 4.01, -0.04], ["Al", 4.03, -0.01, -0.03], ["Al", 0.02, -4.05, -0.03], ["Ga", -2.06, 2.02, 2.85], ["Al", -4.07, -0.05, -0.09], ["Ga", 2.04, -2.07, 2.85], ["Ga", 2.05, 2.05, 2.87], ["Ga", -2.06, -2.08, 2.87], ["Ga", 2.03, 2.0, -2.95], ["Ga", -2.07, 1.99, -2.94], ["Ga", 2.04, -2.08, -2.94], ["Ga", -2.06, -2.07, -2.94]]}}}, "notes": {"on all the methods": ["Charges from +2 to −4 were calculated, in a supercell of 48 atoms whose images lie 10.6 Å apart. There, at one mean-value k-point, away from Γ, VASP relaxed 50 defect structures with PBEsol, and then, with r²SCAN, the best at each charge that the defect held. A relaxation stops, often at its first step in the second functional, once it is predicted to gain under 4 meV more in the first or 8 meV in the second (16 after its first step), and that gain is counted. One that runs out of steps may have up to 50 meV left. The size correction (after Kumagai and Oba) uses a static permittivity of 11.8. Of the structures in PBEsol, 12 began from random distortions, at a charge of 0. Where PBEsol left other forms near the best there, the lowest few were relaxed in r²SCAN too. Last, six in PBEsol began from the best structure of a nearby charge. That stage found no clearly lower state that is counted. Since the first supercell's size can decide between close structures, two more of them, at a charge of 0, were relaxed in r²SCAN in a larger one too. No clearly lower state came of that.", "The 4f electrons of Gd are held in the core, so any band edge, level or trapping that they would bring is left out.", "An electron that might trap itself beside it wasn't sought.", "Only the nearest neighbours are listed, so longer bonds may be left out.", "Every value leaves out spin–orbit coupling, which in r²SCAN narrows the host's gap by 0.10 eV (7%).", "The host was relaxed with its symmetry kept. On a coarser k-mesh that both codes took, VASP's gap with the supercell's PAW files differs from our DFT code's in HSE06 by −0.003 eV (−0.2%), and in DD-RSH-CAM by −0.003 eV (−0.2%).", "DD-RSH-CAM's share of exact exchange comes from the electronic permittivity in r²SCAN, and wasn't made self-consistent. Fitted to the screening in the random-phase approximation on r²SCAN's bands, its inverse range is 1.20 Å⁻¹.", "The search can still miss a lower structure. In 91 settled defects of a random sample, twelve further random starting structures at each charge that they held lowered the least energy at some Fermi level by over 0.1 eV in 11, in r²SCAN's first supercell. The median of those falls was 0.4 eV (17% of the gap), and the largest 1.9 eV. Counting unstable charges too, 27 of 424 states fell by over 0.1 eV. This record's values include no such further random structures.", "To scale any error here, 0.1 eV is 5.4% of this crystal's gap in HSE06. The tests and other runs of ours that the methods' notes cite mostly used earlier builds of the programs."], "on r²SCAN": ["Aligned by the mean electrostatic potential, HSE06's valence-band top lies 0.20 eV below r²SCAN's, and its conduction-band bottom 0.19 eV above r²SCAN's, whose gap is 1.45 eV with the supercell's settings. Unless it is said below, a deep level stays put while those edges move, so its depth changes by that edge's shift.", "With r²SCAN, VASP also relaxed the states that are stable or nearly so in a larger supercell, of 96 atoms whose images lie 13.9 Å apart, and corrected them likewise. That changed their energies by +0.04 eV at 0. In that cell they and the perfect crystal were last relaxed with four k-points in place of one, which by itself changed their energies by up to 0.01 eV. The results include those changes, while the structures are the first cell's. Any other charge takes the change of the nearest one that was repeated. Counting from the valence-band top, the first cell alone gave no level in the gap.", "The defect is neutral at every Fermi level, with no level in the gap. No positive state was found to be stable in the gap (though the crossing (+2/0) lies only 0.36 eV inside the valence band).", "At a charge of 0, it has 4 As at 2.72 Å, where Al had 4 As at 2.45 Å.", "At a charge of +2 it or the atoms near it can rearrange, but the best such structure that was found misses being stable by 0.71 eV where it comes nearest: it has 4 As at 2.73 to 2.84 Å, where Al had 4 As at 2.45 Å, and lies 0.7 Å off the site.", "These energies put the crystal 4 meV per atom above its competing phases of other formulas, which is within the functional's error, so it is taken as level with them, which narrows the chemical potentials' range or fixes them.", "With the Fermi level at the valence-band top, the formation energy is 9.84 eV at a charge of −3 and 12.86 eV at −4. By these runs those charges are never stable, and in a larger cell the defect may not keep them.", "At a charge of −1, where it isn't stable, the last carriers may be the band's own, which only so small a cell holds near the defect.", "The chemical potentials rest on energies at 0 K in r²SCAN, by our DFT code, of the elements, the host and any competing phases, each relaxed within its symmetry and searched for lower magnetic states in small cells. Those phases were picked from lists of known and predicted crystals by earlier calculations and learned potentials' estimates, so one may have been missed. Unmeasured cells that seem to be only the host with a little of the guest weren't counted.", "The formation energy depends only on the difference between the two chemical potentials, and other pairs may give the same.", "In our DFT code's runs too the 4f electrons of Gd were held in the core, which can put a potential that is counted from the metal some tenths of an eV off."], "on HSE06": ["Our DFT code then relaxed the perfect cell and six of the defect's structures in HSE06, on the same lattice. The perfect cell's atoms hardly moved. The valence-band top and the gap of 1.85 eV are HSE06's by our DFT code for the crystal's own cell, whose atoms were relaxed likewise, but on a k-mesh and with its symmetry kept. That hardly changed the gap.", "At each structure's end our DFT code searched for a lower electronic state, with the net spin free. The atoms were held in that search, so it can miss a state that is lower only once they have moved. For the states that count it found none more than 0.03 eV lower.", "With r²SCAN, VASP also relaxed the states that are stable or nearly so in a larger supercell, of 96 atoms whose images lie 13.9 Å apart, and corrected them likewise. That changed their energies by +0.04 eV at 0. In that cell they and the perfect crystal were last relaxed with four k-points in place of one, which by itself changed their energies by up to 0.01 eV. HSE06 wasn't run in that cell, and its energies at those charges are given the same changes. Any other charge takes the change of the nearest one that was repeated.", "The defect is neutral at every Fermi level, with no level found in the gap. No positive state was found to be stable in the gap (though the crossing (+2/0) lies only 0.27 eV inside the valence band). No negative state was found to be stable in the gap (though the crossing (0/−1) lies only 0.44 eV inside the conduction band).", "Counting from the valence-band top, the study from r²SCAN's energies, in the same gap, has no level in the gap.", "At a charge of 0, it has 4 As at 2.75 Å, where Al had 4 As at 2.45 Å.", "At a charge of +2 it can rearrange, but the best such structure that was found misses being stable by 0.54 eV where it comes nearest: it has 4 As at 2.74 to 2.82 Å, where Al had 4 As at 2.45 Å, and lies 0.7 Å off the site.", "The defect's own relaxation in HSE06 gained 0.01 eV at +2, 0.01 eV at 0, 0.01 eV at −1, 0.01 eV at −2, 0.01 eV at −3 and 0.01 eV at −4."], "on DD-RSH-CAM": ["Our DFT code then relaxed the perfect cell and six of the defect's structures in DD-RSH-CAM, on the same lattice. The perfect cell's atoms moved by up to 0.01 Å, which gained 0.01 eV, and the defect's structures were given the same moves beforehand. The valence-band top and the gap of 2.01 eV are DD-RSH-CAM's by our DFT code for the crystal's own cell, whose atoms were relaxed likewise, but on a k-mesh and with its symmetry kept. That narrowed the gap by 0.01 eV. DD-RSH-CAM's share of exact exchange falls from 100% at short range to 10% at long range, which is the inverse of the crystal's electronic permittivity, and is half way between at 0.4 Å.", "At each structure's end our DFT code searched for a lower electronic state, with the net spin free. The atoms were held in that search, so it can miss a state that is lower only once they have moved. For the states that count it found none more than 0.03 eV lower.", "With r²SCAN, VASP also relaxed the states that are stable or nearly so in a larger supercell, of 96 atoms whose images lie 13.9 Å apart, and corrected them likewise. That changed their energies by +0.04 eV at 0. In that cell they and the perfect crystal were last relaxed with four k-points in place of one, which by itself changed their energies by up to 0.01 eV. DD-RSH-CAM wasn't run in that cell, and its energies at those charges are given the same changes. Any other charge takes the change of the nearest one that was repeated.", "The defect is neutral at every Fermi level, with no level found in the gap. No positive state was found to be stable in the gap (though the crossing (+2/0) lies only 0.17 eV inside the valence band). No negative state was found to be stable in the gap (though the crossing (0/−1) lies only 0.28 eV inside the conduction band).", "Counting from the valence-band top, the study from r²SCAN's energies, in HSE06's gap of 1.8 eV, has no level in the gap.", "At a charge of 0, it has 4 As at 2.74 Å, where Al had 4 As at 2.45 Å.", "At a charge of +2 it can rearrange, but the best such structure that was found misses being stable by 0.34 eV where it comes nearest: it has 4 As at 2.75 to 2.83 Å, where Al had 4 As at 2.45 Å, and lies 0.7 Å off the site.", "The defect's own relaxation in DD-RSH-CAM gained 0.01 eV at +2, 0.01 eV at 0, 0.01 eV at −1, 0.02 eV at −2, 0.02 eV at −3 and 0.02 eV at −4."]}, "run_times": ["HSE06 single point, with a search for lower states, in our DFT code (48 atoms): 297 s on 8 vCPUs (AMD EPYC).", "HSE06 relaxation, with a search for lower states, in our DFT code, 7 runs (48 atoms): 174 to 1,310 s each on 8 vCPUs (AMD EPYC, Intel Xeon).", "HSE06 band edges of the host in our DFT code, 2 runs (4 atoms): 9 to 18 s each on 16 vCPUs (Intel Xeon).", "HSE06 relaxation of the host's own cell in our DFT code (4 atoms): 9 s on 8 vCPUs (AMD EPYC).", "DD-RSH-CAM single point, with a search for lower states, in our DFT code (48 atoms): 403 s on 8 vCPUs (AMD EPYC).", "DD-RSH-CAM relaxation, with a search for lower states, in our DFT code, 7 runs (48 atoms): 286 to 2,179 s each on 8 vCPUs (AMD EPYC, Intel Xeon).", "DD-RSH-CAM band edges of the host in our DFT code, 2 runs (4 atoms): 12 to 18 s each on 16 vCPUs (Intel Xeon).", "DD-RSH-CAM relaxation of the host's own cell in our DFT code (4 atoms): 11 s on 8 vCPUs (AMD EPYC).", "HSE06 single point of a reference in our DFT code, 2 runs (1 to 2 atoms): 11 to 19 s each on 8 vCPUs (AMD EPYC).", "r²SCAN single point, with a search for lower states, in our DFT code, 2 runs (48 atoms): 42 to 44 s each on 8 vCPUs (AMD EPYC).", "r²SCAN single point of a reference in our DFT code, 2 runs (1 to 2 atoms): 3 to 4 s each on 8 vCPUs (AMD EPYC)."]}